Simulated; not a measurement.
{"material": "amorphous Hf₆₆Y₃₄ oxynitride with 30% N", "family": "amorphous high-κ oxides", "design": {"base": "Hf", "second": "Y", "second_percent": 34, "third": null, "third_percent": 0, "fourth": null, "fourth_percent": 0, "nitrogen": 30}, "nominal_atomic_percent": {"Hf": 25.47, "N": 18.42, "O": 42.99, "Y": 13.12}, "method": "One cell of this glass, which learned potentials quenched from the melt and DFT then relaxed. One cell's values scatter about the glass's. Springs kept the hot anions from pairing. So fast a quench leaves more disorder than a real glass has, and the composition may really crystallise or unmix. VASP then calculated the cells in r²SCAN+rVV10 at one k-point, without spin. A cell counts as relaxed if no force is over 0.15 eV/Å. A learned potential proposes how the ions follow a strain or a field, and directions in which it slides are pinned. That can leave one cell's modulus a fifth too high. The moduli are Voigt's averages, an upper bound. Neighbours are counted within 1.32 times the cation's usual distance to its three nearest anions, and their means are over the cations. The mean bond length averages each kind of bond's median. The formation energy is from the elements' crystals and molecules, whose runs had their own cutoff and k-meshes, with no correction. The electrons' responses are plain r²SCAN's. The spectrum is of independent electrons on a finer mesh, with the empty bands raised by HSE06's shift. Tauc's line is fitted where α is 30,000 to 200,000 per cm, and no gap is given where it ends well below the cells' lowest transitions. The index is at 633 nm, from ε∞ in a finite field, with that spectrum's dispersion.", "check_against_measurements": {"summary": "Against measurements on dense films and bulk glasses of oxides and oxynitrides, this method's mean error, and its root-mean-square error in a change, were: density 1% low and 5% (45 cases); Young's modulus 18% low and 21% (29 cases); index 1% high and 3% (34 cases); dielectric constant κ 3% low and 37% (76 cases); Tauc gap 13% low and 23% (31 cases, and 1 with no value). Over amorphous materials of all sorts, they were 1% high and 2% for 50 bond lengths, and 1% high and 13% for 53 coordination numbers. No formation energy or thermal conductivity was compared.", "properties": {"density": {"bar": "met", "least_change_taken_as_resolved": "12%"}, "Young's modulus": {"bar": "missed, with an error in a change of 21% (23% among films), against a bar of 11% and 64% for predicting no change", "least_change_taken_as_resolved": "26%"}, "refractive index": {"bar": "missed, with an error in a change of 4.1% among films, against a bar of 3.5% and 19% for predicting no change", "least_change_taken_as_resolved": "7%"}, "dielectric constant κ": {"bar": "missed, with an error in a change of 37% (45% among films), against a bar of 15% and 90% for predicting no change", "least_change_taken_as_resolved": "57%"}, "Tauc gap": {"bar": "missed, with an error in a change of 23%, against a bar of 9% and 39% for predicting no change", "least_change_taken_as_resolved": "26%"}, "mean bond length": {"bar": "missed, with an error in a change of 2.7% among films, against a bar of 2% and 22% for predicting no change", "least_change_taken_as_resolved": "4%"}, "mean coordination number": {"bar": "missed, with an error in a change of 13% (15% among films), against a bar of 10% and 69% for predicting no change", "least_change_taken_as_resolved": "17%"}}}, "atoms_in_the_cell": {"Hf": 25, "N": 18, "O": 44, "Y": 14}, "density_g_per_cm3": 8.028, "youngs_modulus_gpa": 110.205, "mean_coordination": 5.923, "mean_bond_length_angstrom": 2.18, "formation_energy_ev_per_atom": -3.159, "static_dielectric_constant": 21.166, "refractive_index": 2.245, "tauc_gap_ev": 3.808, "bulk_modulus_gpa": 114.811, "shear_modulus_gpa": 41.12, "electronic_dielectric_constant": 4.8, "hse06_gap_between_levels_at_gamma_ev": 3.86, "failures": [], "structure_from_the_learned_potential": {"cubic_cell_side_angstrom": 11.1, "positions_angstrom": {"Hf": [[6.715, 0.168, 6.957], [9.042, 9.813, 1.412], [10.079, 0.601, 4.348], [3.564, 7.15, 10.116], [6.503, 7.832, 7.516], [5.966, 6.712, 4.513], [1.31, 9.458, 9.825], [9.274, 7.616, 9.793], [8.499, 4.861, 8.667], [5.924, 2.451, 9.421], [8.909, 6.446, 5.766], [0.395, 1.643, 9.184], [5.017, 5.136, 8.078], [6.358, 7.039, 0.075], [0.239, 4.206, 4.961], [2.923, 3.358, 10.971], [0.05, 4.759, 10.531], [2.857, 5.427, 2.333], [3.15, 5.468, 5.35], [2.396, 3.566, 7.736], [9.039, 10.949, 9.635], [0.671, 7.847, 1.115], [5.017, 2.308, 5.64], [1.946, 0.494, 5.46], [9.86, 9.6, 6.813]], "N": [[10.039, 2.489, 5.002], [7.529, 7.949, 5.52], [5.577, 6.887, 9.197], [4.071, 4.002, 6.488], [1.972, 7.326, 2.533], [10.481, 0.877, 10.771], [5.63, 9.634, 7.517], [1.882, 4.546, 3.872], [4.444, 5.664, 3.653], [9.688, 3.288, 9.322], [3.342, 1.672, 4.807], [1.495, 7.42, 10.389], [6.728, 4.026, 8.291], [1.35, 3.416, 9.579], [1.257, 4.839, 6.592], [8.56, 10.856, 5.724], [5.128, 6.667, 6.379], [4.145, 3.498, 9.316]], "O": [[0.12, 10.321, 5.467], [7.748, 8.567, 10.994], [10.436, 8.804, 2.529], [5.132, 0.705, 10.237], [1.47, 1.874, 7.163], [5.666, 0.165, 5.225], [7.16, 2.19, 6.117], [8.378, 6.841, 7.847], [7.027, 6.246, 1.823], [7.978, 0.193, 0.218], [10.208, 6.646, 0.558], [10.207, 5.716, 4.205], [7.664, 1.027, 8.656], [4.852, 8.51, 0.432], [7.35, 9.571, 2.267], [9.543, 0.438, 2.407], [8.094, 3.595, 2.335], [4.474, 5.976, 0.507], [10.214, 9.254, 10.755], [10.236, 0.416, 7.994], [4.638, 10.916, 2.119], [2.417, 1.722, 0.906], [5.144, 1.42, 7.579], [10.481, 6.05, 9.041], [9.085, 4.557, 6.622], [10.253, 3.99, 1.001], [2.301, 7.361, 5.836], [5.752, 2.839, 3.753], [2.782, 10.456, 6.828], [3.93, 3.646, 1.655], [0.179, 8.877, 8.267], [1.787, 4.888, 0.597], [10.466, 7.761, 6.033], [1.607, 9.72, 0.868], [3.182, 8.974, 9.202], [0.883, 0.831, 3.609], [6.668, 3.026, 0.109], [3.018, 5.907, 8.56], [8.051, 6.029, 10.331], [2.54, 9.755, 4.243], [1.876, 0.293, 9.504], [5.143, 8.52, 3.985], [8.597, 9.285, 8.479], [7.582, 5.469, 4.415]], "Y": [[8.789, 2.437, 0.51], [3.93, 8.947, 5.884], [3.61, 9.016, 2.402], [0.758, 0.555, 1.44], [0.847, 8.315, 4.361], [5.96, 10.418, 0.528], [3.906, 10.974, 8.623], [6.959, 9.802, 4.313], [9.124, 5.546, 2.174], [7.899, 3.337, 4.462], [5.966, 4.288, 1.935], [3.851, 1.716, 2.723], [1.108, 6.832, 7.773], [9.069, 2.267, 7.175]]}}, "structure_relaxed_by_dft": {"cubic_cell_side_angstrom": 11.128, "positions_angstrom": {"Hf": [[6.731, 0.177, 6.969], [9.05, 9.825, 1.411], [10.112, 0.589, 4.347], [3.571, 7.175, 10.142], [6.529, 7.867, 7.539], [5.991, 6.744, 4.525], [1.319, 9.487, 9.837], [9.297, 7.623, 9.816], [8.534, 4.866, 8.685], [5.962, 2.436, 9.445], [8.936, 6.454, 5.792], [0.383, 1.659, 9.2], [5.049, 5.141, 8.115], [6.377, 7.037, 0.067], [0.246, 4.212, 5.006], [2.949, 3.373, 11.004], [0.064, 4.769, 10.552], [2.85, 5.44, 2.355], [3.18, 5.507, 5.378], [2.405, 3.593, 7.768], [9.065, 10.954, 9.663], [0.668, 7.883, 1.111], [5.029, 2.333, 5.668], [1.93, 0.52, 5.492], [9.872, 9.604, 6.823]], "N": [[10.065, 2.477, 5.018], [7.568, 7.985, 5.542], [5.606, 6.919, 9.209], [4.084, 4.033, 6.519], [1.977, 7.362, 2.529], [10.505, 0.877, 10.793], [5.633, 9.664, 7.511], [1.884, 4.593, 3.907], [4.441, 5.718, 3.662], [9.735, 3.296, 9.351], [3.345, 1.688, 4.841], [1.498, 7.454, 10.398], [6.754, 4.024, 8.317], [1.381, 3.418, 9.613], [1.27, 4.874, 6.624], [8.584, 10.904, 5.739], [5.141, 6.701, 6.39], [4.178, 3.501, 9.343]], "O": [[0.11, 10.345, 5.491], [7.777, 8.57, 11.036], [10.462, 8.829, 2.529], [5.156, 0.686, 10.251], [1.439, 1.908, 7.169], [5.684, 0.192, 5.24], [7.175, 2.206, 6.128], [8.406, 6.847, 7.86], [7.056, 6.242, 1.824], [8.002, 0.169, 0.213], [10.244, 6.662, 0.541], [10.221, 5.693, 4.223], [7.681, 1.03, 8.68], [4.859, 8.517, 0.43], [7.355, 9.581, 2.275], [9.545, 0.438, 2.414], [8.123, 3.609, 2.343], [4.518, 5.971, 0.475], [10.223, 9.279, 10.772], [10.247, 0.411, 8.029], [4.653, 10.942, 2.129], [2.434, 1.729, 0.913], [5.167, 1.429, 7.599], [10.508, 6.062, 9.069], [9.129, 4.556, 6.647], [10.289, 4.005, 0.995], [2.315, 7.396, 5.864], [5.759, 2.853, 3.769], [2.781, 10.506, 6.846], [3.929, 3.666, 1.68], [0.144, 8.898, 8.299], [1.804, 4.917, 0.592], [10.499, 7.769, 6.043], [1.578, 9.755, 0.839], [3.19, 8.996, 9.211], [0.891, 0.82, 3.614], [6.687, 3.008, 0.118], [3.033, 5.906, 8.595], [8.071, 6.036, 10.348], [2.544, 9.78, 4.252], [1.872, 0.299, 9.508], [5.157, 8.558, 4.015], [8.594, 9.303, 8.485], [7.592, 5.479, 4.458]], "Y": [[8.821, 2.437, 0.513], [3.933, 8.983, 5.912], [3.645, 9.026, 2.437], [0.756, 0.572, 1.429], [0.862, 8.339, 4.378], [5.969, 10.43, 0.529], [3.907, 11.014, 8.641], [6.965, 9.85, 4.32], [9.155, 5.557, 2.171], [7.927, 3.347, 4.471], [5.983, 4.289, 1.931], [3.849, 1.719, 2.743], [1.118, 6.861, 7.8], [9.089, 2.264, 7.19]]}}, "run_times": ["melt and quench on the learned potential PET-MAD-S 1.6 (with VASP's single points, to correct its pressure), 6 runs (96 to 101 atoms): 9,879 to 17,465 s each on 4 vCPUs (AMD EPYC).", "r²SCAN+rVV10 relaxation in VASP, 6 runs (96 to 101 atoms): 366 to 761 s each on 16 vCPUs (AMD EPYC, Intel Xeon).", "r²SCAN response to a field in VASP, 4 runs (101 atoms): 1,741 to 2,472 s each on 16 vCPUs (AMD EPYC, Intel Xeon).", "r²SCAN+rVV10 force constants in VASP, 4 runs (101 atoms): 807 to 977 s each on 16 vCPUs (AMD EPYC).", "r²SCAN+rVV10 elastic constants in VASP, 6 runs (96 to 101 atoms): 888 to 1,412 s each on 16 vCPUs (AMD EPYC, Intel Xeon).", "HSE06 levels in VASP, 4 runs (101 atoms): 336 to 464 s each on 16 vCPUs (AMD EPYC, Intel Xeon).", "r²SCAN optical spectrum in VASP, 4 runs (101 atoms): 485 to 883 s each on 16 vCPUs (AMD EPYC, Intel Xeon)."]}